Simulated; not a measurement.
{"formula": "Ra2LaPaO6", "space_group": "C2/m", "property": "relaxed structure and formation energy", "method": {"name": "r²SCAN", "program": "dft", "known_error": "On compounds of Pa to Cm in our tests, with or without rVV10, it missed over 50 measured formation enthalpies by 0.07 to 0.08 eV per atom and 147 volumes by 2.2% on average."}, "notes": ["A learned potential took the relaxation's first steps, and DFT finished it. No distortion of lower symmetry was looked for, except any that an order of spins or orbitals brings, so the crystal may be unstable against one.", "The values with spin–orbit coupling rest on a further run, with no atom moved. All the others leave it out. With Pa to Cm we haven't tested the coupling's effect on the formation energy against measurement, and it can differ much between functionals and between programs.", "The hull is built from a list of measured and predicted phases of these elements, in the same method. Most of those were relaxed by a learned potential and then loosely by DFT, which in a few left the potential's cell as it was.", "In our tests the cohesive energies of Th to Cm missed by up to 1 eV per atom.", "A label such as O1 counts that element's sites, in the structure's order.", "The formation energy is relative to bcc Ra, double hcp La, tetragonal Pa and O₂ molecules.", "Nearly all the compounds of Ra from which the hull is built are copies of like elements' compounds, so a missing competing phase is likelier than usual.", "Few compounds of Pa have been made, so a missing competing phase is likelier than usual.", "Radium and protactinium have no stable isotopes, so this crystal is radioactive.", "Where empty 5f levels set the gap, that in r²SCAN can be far narrower than a hybrid functional's, and we haven't tested it against measurement.", "With spin–orbit coupling a gap in r²SCAN is usually too narrow, so it needn't be nearer the real one than the gap without."], "values": {"formation_energy_eV_per_atom": -3.512, "energy_above_hull_meV_per_atom": 0, "cohesive_energy_eV_per_atom": 6.54, "band_gap_eV": 3.71, "gap_is_direct": false, "least_direct_gap_eV": 3.74, "density_g_per_cm3": 8.24, "volume_Å3_per_atom": 18.5, "magnetic_order": "none", "formation_energy_with_spin_orbit_eV_per_atom": -3.523, "band_gap_with_spin_orbit_eV": 3.32, "least_direct_gap_with_spin_orbit_eV": 3.37, "dimensions_of_bonding": 3, "is_polar": false, "nearest_neighbours_Å": {"Pa–O": 2.19, "La–O": 2.41, "Ra–O": 2.78}, "neighbours": {"Ra": "11 O at 2.78 to 3.53 Å [1 more O at 3.67 Å]", "La": "6 O (4 at 2.41 and 2 at 2.42 Å) [LaO₆ octahedron]", "Pa": "6 O at 2.19 Å [PaO₆ octahedron]", "O1": "1 Pa at 2.19 Å, 1 La at 2.42 Å and 3 Ra (1 at 2.78 and 2 at 3.24 Å)", "O2": "1 Pa at 2.19 Å, 1 La at 2.41 Å and 4 Ra (2 at 2.89 to 2.91 and 2 at 3.48 to 3.53 Å)"}, "shortest_distances_of_other_pairs_Å": {"Ra–Pa": 3.88, "Ra–La": 3.89}, "lowest_mixture_of_other_formulas": [{"formula": "Ra2Pa2O7", "space_group": "Imma", "share_of_atoms": 0.55, "formation_energy_eV_per_atom": -3.631, "structure_is_by_analogy": true}, {"formula": "RaLa2O4", "space_group": "Pnma", "share_of_atoms": 0.35, "formation_energy_eV_per_atom": -3.375, "structure_is_by_analogy": true}, {"formula": "RaO", "space_group": "Fm-3m", "share_of_atoms": 0.1, "formation_energy_eV_per_atom": -2.527, "structure_is_by_analogy": true}], "energy_above_that_mixture_meV_per_atom": -81}, "structure": {"cell": {"a": 11.041, "b": 6.377, "c": 6.445, "beta": 125.39}, "sites": [["Ra", "4i", 0.2491, 0, 0.7407], ["La", "2a", 0, 0, 0], ["Pa", "2d", 0, 0.5, 0.5], ["O", "4i", 0.2636, 0, 0.186], ["O", "8j", 0.0437, 0.2604, 0.3074]], "relaxed_in": "r²SCAN", "before_relaxation": {"source": "a guess, made by putting other elements into a known structure and scaling its cell", "space_group": "C2/m", "cell": {"a": 10.983, "b": 6.348, "c": 6.428, "beta": 125.19}, "sites": [["Ra", "4i", 0.248, 0, 0.7421], ["La", "2a", 0, 0, 0], ["Pa", "2d", 0, 0.5, 0.5], ["O", "4i", 0.2734, 0, 0.2067], ["O", "8j", 0.0366, 0.2691, 0.3113]]}}, "notes_on_the_results": {"notes": ["Through its 11 O, Ra shares faces with 4 Ra, 3 La and 3 Pa, edges with 2 Ra, 1 La and 1 Pa, and corners with 10 Ra. Through its 6 O, La shares faces with 6 Ra, edges with 2 Ra, and corners with 6 Pa. Through its 6 O, Pa shares faces with 6 Ra, edges with 2 Ra, and corners with 6 La.", "Another structure of this formula, one built by analogy with a form of Ba₂LaPaO₆, in space group Fm-3m, lies 34 meV per atom above the crystal.", "No moments survive from a start with parallel spins.", "The band gap is indirect, from Γ to the zone-boundary point k = (1, 0, −0.5). The least direct gap lies at Γ. Here k is in the reciprocal axes of the conventional cell."]}, "run_times": {"relaxation_and_ground_state": ["The learned potential PET-MAD, first guess at the structure, which DFT may not use (10 atoms): 14 s on 4 vCPUs (AMD EPYC).", "r²SCAN single point, 3 runs (10 atoms): from 10 s (3×3×3 k-mesh) to 36 s (48 k-points, spin-polarised) on 4 vCPUs, summing to 78 s.", "r²SCAN relaxation (10 atoms, 48 k-points, 6 steps): 70 s on 4 vCPUs (Intel Xeon).", "r²SCAN single point with band energies (10 atoms, 48 k-points, bands at 117 k-points): 7 s on 16 vCPUs (AMD EPYC).", "r²SCAN single point with band energies (10 atoms, 48 k-points, bands at 36 k-points): 23 s on 4 vCPUs (Intel Xeon).", "r²SCAN+SOC single point with band energies, 2 runs (10 atoms, 3×3×3 k-mesh): 16 s (bands at 10 k-points) and 49 s (with a search for the band edges over many further k-points) on 16 vCPUs (AMD EPYC).", "Together these used 32 vCPU-minutes."]}}